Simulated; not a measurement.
{"formula": "Ag2BiGeSe4", "space_group": "Pmn2_1", "property": "plasma frequency and Fermi velocity", "method": {"name": "r²SCAN+rVV10", "program": "The DFT code and BoltzTraP2 26.3.1", "known_error": "In our tests on 28 metals, its plasma frequencies missed the measured ones by 13% in the median and were mostly too high, most of all in the magnets Fe and FeSn, at 1.7 and 2.6 times the measured."}, "notes": ["BoltzTraP2 interpolated the bands from 1580 irreducible k-points. The sums over the Fermi surface are at 300 K, without spin–orbit coupling. The plasma frequency is Drude's, unscreened. All electrons are taken to have one mean free path λ, which isn't calculated. Correlations that make electrons heavier are left out."], "caution": "The crystal's structure or ground state is in some doubt; see the notes after the results.", "structure": {"cell": {"a": 9.529, "b": 6.471, "c": 6.599}, "sites": [["Ag", "4b", 0.2408, 0.1015, 0], ["Bi", "2a", 0, 0.6732, -0.0491], ["Ge", "2a", 0, 0.3809, 0.4549], ["Se", "2a", 0, 0.2743, 0.1029], ["Se", "2a", 0, 0.7491, 0.4614], ["Se", "4b", 0.2157, 0.2779, 0.6131]], "relaxed_in": "r²SCAN+rVV10", "starting_structure": "a calculated one from the Alexandria database"}, "values": {"plasma_frequency_eV": 2.3, "rms_fermi_velocity_1e5_m_per_s": 4.67, "resistivity_times_mean_free_path_1e-16_ohm_m2": 49.1, "lowest_plasma_frequency_eV": 0.59, "highest_plasma_frequency_eV": 3.54, "resistivity_times_mean_free_path_along_best_axis_1e-16_ohm_m2": 22.4, "resistivity_times_mean_free_path_along_worst_axis_1e-16_ohm_m2": 372}, "ground_state": {"method": "r²SCAN+rVV10", "program": "dft", "energy_above_hull_meV_per_atom": 123, "magnetic_order": "none"}, "notes_on_the_results": {"notes": ["The plasma frequency is 3.54 eV along c, 1.74 along a and 0.59 along b, with a root mean square of 2.30. On their own k-mesh, these sums have 0.24 states per eV and atom at the Fermi level.", "The resistivity times λ is 22.4 × 10⁻¹⁶ Ω m² along c, 72.8 along a and 372 along b, with a harmonic mean of 49.1.", "The remaining notes are on the crystal's structure and ground state.", "The crystal's relaxation moved far from the starting structure.", "Started from a learned potential's guess instead, DFT relaxes the crystal into another form, with space group Pmn2_1 and 25.42 Å³ per atom, which is 17 meV per atom lower, and which the energy above the hull doesn't count."]}, "run_times": {"this_property": ["r²SCAN+rVV10 single point with band energies, 10 runs (16 atoms, 120 k-points): from 22 s (bands at 45 k-points) to 1.9 min (bands at 320 k-points) on 16 vCPUs (AMD EPYC), summing to 14 min.", "BoltzTraP2, band interpolation and Boltzmann transport, 5 runs (16 atoms, 4 bands): from 2 s (45 irreducible k-points) to 14 s (1,580 irreducible k-points) on 4 vCPUs, summing to 25 s.", "Together these used 3.8 vCPU-hours."]}}